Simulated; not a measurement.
{"formula": "Zn5Ga2Al12", "space_group": "Immm", "property": "Bader charges", "method": {"name": "r²SCAN, with Bader's analysis of the density", "program": "our DFT code", "known_error": "In our tests on over 100 crystals, our DFT code's and VASP's mean charges of an element differed by 0.01 e in the median, and by about 0.3 e at most, in perchlorates, where our DFT code's match a calculation with all the electrons."}, "notes": ["Sites are numbered by element in the order of the structure's list, and are given only where an element's atoms differ by 0.05 e or more.", "A Bader charge is not an oxidation state: in a salt it's usually smaller, and in an alloy it also counts how the atoms share the space.", "Our own script averages the atoms' charges, and gives any maximum of the density on a bond between two like atoms of a non-metal or metalloid to those atoms.", "Electrons between the atoms, as in an electride, count as an atom's unless the density has a maximum there."], "structure": {"cell": {"a": 3.955, "b": 7.935, "c": 19.7}, "sites": [["Zn", "2a", 0, 0, 0], ["Zn", "4i", 0, 0, 0.1997], ["Zn", "4j", 0.5, 0, 0.3008], ["Ga", "4h", 0, 0.2349, 0.5], ["Al", "4i", 0, 0, 0.4014], ["Al", "4j", 0.5, 0, 0.0985], ["Al", "8l", 0, 0.2513, 0.0981], ["Al", "8l", 0, 0.2513, 0.2997]], "relaxed_in": "r²SCAN", "starting_structure": "a calculated one from the Alexandria database"}, "values": {"mean_charges_e": {"Zn": -0.48, "Ga": -0.85, "Al": 0.34}, "charges_of_unlike_sites_e": {"Al1": 0.44, "Al2": 0.32, "Al3": 0.37, "Al4": 0.27}, "mean_basin_volumes_Å3": {"Zn": 16.8, "Ga": 22.2, "Al": 15.0}}, "ground_state": {"method": "r²SCAN", "program": "our DFT code", "energy_above_hull_meV_per_atom": 72, "magnetic_order": "none"}, "run_times": {"this_property": ["Our DFT code, r²SCAN single point with Bader charges (19 atoms, 320 k-points): 17 s on 16 vCPUs (AMD EPYC)."]}}